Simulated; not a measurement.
{"layers_of": "O", "formula": "O", "series": "Only the coverage changes.", "face": "Al₃Sc(111)", "about": "Part of a network of reactions for the thermal atomic layer deposition of Al3Sc on itself. The slab was cut from the crystal at rev-vdW-DF2's lattice (a = 4.094 Å), and is 7.3 Å thick, with its lowest 50% of atoms held and Al and Sc outermost. In rev-vdW-DF2 it had the lowest surface energy of 9 endings of 5 low-index faces that aren't polar, each in its smallest cell, at chemical potentials midway between those of the film's equilibria with its two neighbouring solids. In rev-vdW-DF2's tests of this slab with Cl, CO and an adatom, a finer k-mesh than the energies' moved an energy of adsorption by up to 0.03 eV (2.3%), a wider cell (where the site was the same) by 0.04 eV (2.8%), and more held layers by 0.11 eV (7.6%), where the percentages are of those energies' mean size.", "method": "Plane-wave PAW DFT in our DFT code. rev-vdW-DF2 made the structures and vibrations, from starts that learned potentials proposed, and r²SCAN+rVV10, optB88-vdW and RPBE are single points on those structures. optB88-vdW is close kin to rev-vdW-DF2, so their agreement shows little. RPBE has no dispersion, so it binds large fragments too weakly, to the slab and to each other. A star marks what is adsorbed. Energies are electronic, with no zero-point energy unless they say so. PET-MAD ran with D3 dispersion. The slab is Al48Sc16, with its lowest 32 atoms held, in a cell of 1.16 nm² by 22.5 Å, with a dipole correction. Its k-mesh is 2×2 shifted for structures and 3×3 shifted for energies, which are extrapolated from a Gaussian smearing of 0.2 eV. Each energy had a search for lower electronic states. rev-vdW-DF2's also tested for a magnet, and the other methods have spin only where it found one. Each layer is the lowest that was found with every copy whole and touching the slab, and with no atom of the slab over about 1.8 Å from its site. It has to repeat with the cell, so an order that doesn't fit is missed. Copies may not come within bonding distance, of about 1.25 single bonds, except by metal, Si or B atoms, or as bare P. Nothing here tests a layer against breaking up, or against a compound of the film.", "known_errors": ["Against 9 binding energies of H, O and small molecules on Ru, Rh and Ir, derived from measurements, the mean absolute error was 0.33 eV (29% of the mean size) in rev-vdW-DF2, 0.49 (43%) in r²SCAN+rVV10, 0.33 (29%) in optB88-vdW and 0.29 (25%) in RPBE. In rev-vdW-DF2, all of them were too strong. RPBE's error is mostly that of NH₃ and two alkanes, which it binds too weakly or not at all. In rev-vdW-DF2, 7 differences between them of over 0.2 eV (0.61 on average) were 25% off, and 100% had the right sign. So rev-vdW-DF2 missed our pass mark (0.2 eV and 25%, with differences under 50% off and 85% right in sign). Trends between faces are barely tested. No measured case had a halogen, a precursor or a large ligand, or was on Mo or a compound.", "Against the 7 densest layers seen in vacuum on Ru and Rh, the mean absolute error was 0.10 of a layer (17% of the mean size) in rev-vdW-DF2, 0.14 (23%) in r²SCAN+rVV10, 0.10 (17%) in optB88-vdW and 0.08 (14%) in RPBE. Ours end where one more molecule binds by under 30 kT, partly at assumed temperatures, and Cl's and Br's were 56% and 31% too dense in rev-vdW-DF2, though slow sticking may limit the measured ones. Against 2 measured falls of binding with coverage on Ru, the mean absolute error was 0.18 eV (41% of the mean size) in rev-vdW-DF2, 0.15 (34%) in r²SCAN+rVV10, 0.18 (40%) in optB88-vdW and 0.07 (16%) in RPBE. So rev-vdW-DF2 met our pass mark (20% in the layers, and 0.2 eV and 50% in the falls). No measured case was of a large ligand, or on Mo or a compound.", "For 42 random fragments and faces, a search twice as long from another seed differed by 0.010 eV a copy on average over 216 counts (4% of their mean change with coverage), and 0.24 at worst, where no atom of the slab had moved by over 0.8 Å. Where one had, it was 0.037 eV a copy on average over 69 counts (11% of their mean change with coverage), and 0.23 at worst.", "In 54 random cases with no spin in the narrower cells, VASP's r²SCAN+rVV10 gave the changes in a copy's mean energy with coverage within 0.011 eV of this program's on average (2.4% of their mean size), and 0.05 eV at worst."], "search": "At each count the learned potential PET-MAD began 64 to 96 relaxations, of ordered and random arrangements and of changes to the lowest. Another learned potential also ranked the lowest, with short anneals. DFT relaxed up to 4 of each count, and a lower one may exist.", "reaction": "½ O2(g) → O*", "how_to_read": "A further copy's energy is the mean for those added since the row before. Structures have z from the clean slab's highest atom. Only the last listed copy vibrates, with everything else still, and it needn't be a typical one.", "clean_face_in_rev-vdW-DF2": {"sides_Å": [[11.58, 0.0], [-5.79, 10.03]], "repeats_of_its_smallest_cell": 4, "work_function_eV": 4.43, "highest_atoms_Å": "Sc 0.00 0.00 -0.20; Sc -2.90 5.02 -0.20; Sc 5.79 0.00 -0.20; Sc 2.89 5.02 -0.20; Al -2.90 10.00 -0.02; Al -0.01 4.99 -0.02; Al 2.89 10.00 -0.02; Al 5.78 4.99 -0.02; Al 1.43 2.52 0.00; Al -1.46 7.53 0.00; Al 7.22 2.52 0.00; Al 4.33 7.53 0.00; Al -1.43 2.53 -0.02; Al -4.32 7.54 -0.02; Al 4.36 2.53 -0.02; Al 1.47 7.54 -0.02"}, "layers": [{"copies": 1, "per_nm²": 0.9, "each_further_copy_eV": {"rev-vdW-DF2": -4.62, "r²SCAN+rVV10": -4.75, "optB88-vdW": -4.75, "RPBE": -4.1, "range": "0.65 eV, 14% of their mean size (0.13 eV without RPBE)", "signs": "agree"}, "in_rev-vdW-DF2": {"copies_by_their_bonds": {"O to 2 Al and 1 Sc": 1}, "bonds_to_the_slab_Å": {"O–Al": "1.84", "O–Sc": "2.03"}, "mean_bader_charge_e": -1.65, "work_function_eV": 4.43, "largest_move_of_a_slab_atom_Å": 0.11, "the_last_copy's_wavenumbers_cm-1": "380 417 466", "structure_Å": "O 1.58 0.91 0.86"}}, {"copies": 4, "per_nm²": 3.4, "each_further_copy_eV": {"rev-vdW-DF2": -4.69, "r²SCAN+rVV10": -4.84, "optB88-vdW": -4.83, "RPBE": -4.17, "range": "0.67 eV, 14% of their mean size (0.15 eV without RPBE)", "signs": "agree"}, "mean_of_all_copies_eV": {"rev-vdW-DF2": -4.67, "r²SCAN+rVV10": -4.82, "optB88-vdW": -4.81, "RPBE": -4.15}, "in_rev-vdW-DF2": {"copies_by_their_bonds": {"O to 2 Al and 1 Sc": 4}, "bonds_to_the_slab_Å": {"O–Al": "1.84", "O–Sc": "2.04"}, "to_the_nearest_other_copy_Å": "3.66", "mean_bader_charge_e": -1.66, "work_function_eV": 4.42, "largest_move_of_a_slab_atom_Å": 0.25, "the_last_copy's_wavenumbers_cm-1": "387 415 478", "structure_Å": "O -4.16 9.09 0.80; O 1.36 5.90 0.90; O 4.53 4.07 0.80; O 10.05 0.89 0.90"}}, {"copies": 8, "per_nm²": 6.9, "each_further_copy_eV": {"rev-vdW-DF2": -4.71, "r²SCAN+rVV10": -4.91, "optB88-vdW": -4.86, "RPBE": -4.14, "range": "0.77 eV, 17% of their mean size (0.20 eV without RPBE)", "signs": "agree"}, "mean_of_all_copies_eV": {"rev-vdW-DF2": -4.69, "r²SCAN+rVV10": -4.86, "optB88-vdW": -4.83, "RPBE": -4.14}, "in_rev-vdW-DF2": {"copies_by_their_bonds": {"O to 2 Al and 1 Sc": 6, "O to 3 Al": 2}, "bonds_to_the_slab_Å": {"O–Al": "1.78 to 1.86", "O–Sc": "2.02 to 2.04"}, "to_the_nearest_other_copy_Å": "2.87 to 2.93", "mean_bader_charge_e": -1.67, "work_function_eV": 4.53, "largest_move_of_a_slab_atom_Å": 0.22, "the_last_copy_is_bonded": "O to 3 Al", "the_last_copy's_wavenumbers_cm-1": "360 449 572", "structure_Å": "O -4.36 10.88 0.89; O -1.49 10.88 0.83; O -2.87 8.31 0.67; O -1.28 5.86 0.84; O 4.32 5.87 0.89; O 1.61 10.88 0.84; O 7.19 5.86 0.83; O 5.81 3.30 0.67"}}, {"copies": 12, "per_nm²": 10.3, "each_further_copy_eV": {"rev-vdW-DF2": -4.85, "r²SCAN+rVV10": -5.1, "optB88-vdW": -4.99, "RPBE": -4.28, "range": "0.82 eV, 17% of their mean size (0.25 eV without RPBE)", "signs": "agree"}, "mean_of_all_copies_eV": {"rev-vdW-DF2": -4.75, "r²SCAN+rVV10": -4.94, "optB88-vdW": -4.89, "RPBE": -4.19}, "in_rev-vdW-DF2": {"copies_by_their_bonds": {"O to 2 Al and 1 Sc": 9, "O to 3 Al": 3}, "bonds_to_the_slab_Å": {"O–Al": "1.78 to 1.85", "O–Sc": "1.97 to 2.02"}, "to_the_nearest_other_copy_Å": "2.74 to 2.91", "mean_bader_charge_e": -1.65, "work_function_eV": 4.8, "largest_move_of_a_slab_atom_Å": 0.23, "the_last_copy_is_bonded": "O to 3 Al", "the_last_copy's_wavenumbers_cm-1": "362 525 565", "structure_Å": "O -0.07 8.22 0.80; O 4.35 5.80 0.88; O -2.90 8.37 0.61; O 1.54 0.99 0.84; O 7.30 0.95 0.79; O 7.31 5.81 0.88; O 4.29 0.94 0.79; O 5.79 3.35 0.58; O 5.79 8.29 0.87; O 10.05 1.01 0.88; O 1.29 5.80 0.88; O 2.88 8.36 0.68"}}, {"copies": 16, "per_nm²": 13.8, "each_further_copy_eV": {"rev-vdW-DF2": -4.93, "r²SCAN+rVV10": -5.25, "optB88-vdW": -5.07, "RPBE": -4.32, "range": "0.93 eV, 19% of their mean size (0.32 eV without RPBE)", "signs": "agree"}, "mean_of_all_copies_eV": {"rev-vdW-DF2": -4.79, "r²SCAN+rVV10": -5.02, "optB88-vdW": -4.93, "RPBE": -4.22}, "in_rev-vdW-DF2": {"copies_by_their_bonds": {"O to 2 Al and 1 Sc": 12, "O to 3 Al": 4}, "bonds_to_the_slab_Å": {"O–Al": "1.79 to 1.81", "O–Sc": "1.96 to 1.97"}, "to_the_nearest_other_copy_Å": "2.78 to 2.91", "work_function_eV": 5.31, "largest_move_of_a_slab_atom_Å": 0.12, "the_last_copy_is_bonded": "O to 3 Al", "the_last_copy's_wavenumbers_cm-1": "365 574 581", "structure_Å": "O -0.01 8.30 0.84; O -1.40 5.89 0.84; O 2.89 3.28 0.84; O 4.39 5.89 0.84; O -2.90 8.36 0.58; O 1.50 0.87 0.84; O 7.29 0.87 0.84; O 7.18 5.89 0.85; O 4.28 0.87 0.85; O 5.78 3.35 0.58; O 5.78 8.30 0.84; O 10.07 0.87 0.85; O 1.39 5.89 0.85; O 8.68 3.28 0.84; O 2.89 8.36 0.58; O -0.01 3.35 0.58"}}, {"copies": 17, "per_nm²": 14.6, "each_further_copy_eV": {"rev-vdW-DF2": -4.33, "r²SCAN+rVV10": -4.46, "optB88-vdW": -4.58, "RPBE": -3.54, "range": "1.04 eV, 25% of their mean size (0.25 eV without RPBE)", "signs": "agree"}, "mean_of_all_copies_eV": {"rev-vdW-DF2": -4.77, "r²SCAN+rVV10": -4.99, "optB88-vdW": -4.91, "RPBE": -4.18}, "in_rev-vdW-DF2": {"copies_by_their_bonds": {"O to 2 Al and 1 Sc": 12, "O to 3 Al": 4, "O to 2 Al and 2 Sc": 1}, "bonds_to_the_slab_Å": {"O–Al": "1.73 to 1.87", "O–Sc": "1.96 to 2.26"}, "to_the_nearest_other_copy_Å": "2.56 to 2.87", "copies_under_a_slab_atom": 1, "work_function_eV": 5.06, "largest_move_of_a_slab_atom_Å": 0.64, "the_last_copy_is_bonded": "O to 2 Al and 1 Sc", "the_last_copy's_wavenumbers_cm-1": "439 529 560", "structure_Å": "O 1.41 5.82 0.80; O 4.36 5.78 0.77; O 10.07 0.83 0.87; O 0.01 8.29 0.78; O 7.20 5.89 0.91; O -1.38 5.90 0.86; O 8.67 3.27 0.90; O 3.97 3.18 -1.09; O 2.77 3.31 1.17; O -0.12 3.35 0.77; O 5.85 3.37 0.80; O 4.24 0.89 0.74; O 1.51 0.81 0.88; O -2.90 8.33 0.60; O 2.90 8.32 0.59; O 5.76 8.27 0.82; O 7.26 0.85 0.84"}}], "denser_layers": "With 18 copies PET-MAD's relaxations left no such layer: one of the slab's atoms left its site (22 starts); two copies came within bonding distance (10 starts). DFT didn't try that count. So the last row is where the search ended, and a real layer may saturate before or after it.", "unevenness": "In rev-vdW-DF2 these counts lie above patches of a thinner and a denser layer: 4 (0.49 eV a cell), 8 (0.81 eV a cell), 12 (0.56 eV a cell). Either the copies gather into islands, or the cell or the search missed a lower arrangement.", "whether_the_methods_agree_on_further_copies": {"margin_eV": 0.05, "on_each_member's_sign": {"agree": 6, "disagree": 0}, "on_each_pair's_order": {"agree": 12, "disagree": 0, "too_close_to_tell": 3}}, "run_times": ["a search for a fragment's layers with the learned potential PET-MAD (84 atoms): 805 s on 16 vCPUs (AMD EPYC).", "anneals by molecular dynamics, and relaxations with a learned potential, and not DFT, 6 runs (65 to 81 atoms): 104 to 140 s each on one shared H100.", "relaxations with a learned potential, and not DFT, 6 runs (65 to 81 atoms): 1 to 2 s each on one shared H100.", "rev-vdW-DF2 relaxation of a slab in our DFT code, 22 runs (64 to 81 atoms): 17 to 71 s each on 16 vCPUs (AMD EPYC).", "rev-vdW-DF2 single point on a slab in our DFT code, with a search for lower electronic states, 8 runs (64 to 81 atoms): 12 to 218 s each on 16 vCPUs (AMD EPYC).", "r²SCAN+rVV10 single point on a slab in our DFT code, with a search for lower electronic states, 7 runs (64 to 81 atoms): 69 to 134 s each on 16 vCPUs (AMD EPYC).", "optB88-vdW single point on a slab in our DFT code, with a search for lower electronic states, 7 runs (64 to 81 atoms): 29 to 35 s each on 16 vCPUs (AMD EPYC).", "RPBE single point on a slab in our DFT code, with a search for lower electronic states, 7 runs (64 to 81 atoms): 25 to 33 s each on 16 vCPUs (AMD EPYC).", "rev-vdW-DF2 force constants of an adsorbate by finite differences in our DFT code, 6 runs (65 to 81 atoms): 42 to 77 s each on 16 vCPUs (AMD EPYC)."]}